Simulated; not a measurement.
{"formula": "Y4Sn3", "space_group": "I-43d", "property": "Bader charges", "method": {"name": "r²SCAN, with Bader's analysis of the density", "program": "our DFT code", "known_error": "In our tests on over 100 crystals, our DFT code's and VASP's mean charges of an element differed by 0.01 e in the median, and by about 0.3 e at most, in perchlorates, where our DFT code's match a calculation with all the electrons."}, "notes": ["A Bader charge is not an oxidation state: in a salt it's usually smaller, and in an alloy it also counts how the atoms share the space.", "Our own script averages the atoms' charges, and gives any maximum of the density on a bond between two like atoms of a non-metal or metalloid to those atoms.", "Electrons between the atoms, as in an electride, count as an atom's unless the density has a maximum there.", "The values leave out spin–orbit coupling."], "caution": "The crystal's structure or ground state is in some doubt; see the notes after the results.", "values": {"mean_charges_e": {"Y": 1.57, "Sn": -2.09}, "mean_basin_volumes_Å3": {"Y": 18.2, "Sn": 42.7}}, "structure": {"cell": {"a": 9.3}, "sites": [["Y", "16c", 0.0699, 0.0699, 0.0699], ["Sn", "12a", 0.375, 0, 0.25]], "relaxed_in": "r²SCAN", "starting_structure": "a calculated one from the Open Quantum Materials Database"}, "ground_state": {"method": "r²SCAN", "program": "our DFT code", "energy_above_hull_meV_per_atom": 0, "magnetic_order": "none"}, "notes_on_the_results": {"notes": ["The remaining notes are on the crystal's structure and ground state.", "The ground state's bands, in r²SCAN, touch or overlap only slightly, and that functional can close a real gap."]}, "run_times": {"this_property": ["Our DFT code, r²SCAN single point with Bader charges (14 atoms, 6×6×6 k-mesh): 31 s on 4 vCPUs (AMD EPYC)."]}}